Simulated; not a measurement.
{"formula": "LaEuCoH6", "space_group": "F-43m", "property": "plasma frequency and Fermi velocity", "method": {"name": "r²SCAN", "program": "The DFT code and BoltzTraP2 26.3.1", "known_error": "In our tests on 28 metals, its plasma frequencies missed the measured ones by 13% in the median and were mostly too high, most of all in the magnets Fe and FeSn, at 1.7 and 2.6 times the measured."}, "notes": ["r²SCAN puts europium's filled 4f states too high, so the real crystal may be a semiconductor, with no Fermi surface.", "These are the figures of the magnetic order that is given, and can change much with that order.", "The remaining notes are on the crystal's structure and ground state.", "r²SCAN can make the volume of a compound of divalent Eu 5% too small.", "r²SCAN can give a metal moments that are too large, or that the real one lacks, and can choose the wrong order.", "r²SCAN puts the magnetic metals Cr, Fe and Co too low in energy beside many of their compounds, so this crystal's energy above the hull may be too high."], "caution": "Some of these results are doubtful; see the notes after them.", "structure": {"cell": {"a": 7.292}, "sites": [["La", "4a", 0, 0, 0], ["Eu", "4b", 0.5, 0.5, 0.5], ["Co", "4c", 0.25, 0.25, 0.25], ["H", "24g", 0.0181, 0.25, 0.25]], "relaxed_in": "r²SCAN", "starting_structure": "a calculated one, made by putting other elements into a structure from the Materials Project or the Crystallography Open Database and relaxing it with the learned potential PET-OMat"}, "values": {"plasma_frequency_eV": null, "rms_fermi_velocity_1e5_m_per_s": null, "resistivity_times_mean_free_path_1e-16_ohm_m2": null, "spin_polarisation_of_current_percent": null}, "ground_state": {"method": "r²SCAN", "program": "dft", "energy_above_hull_meV_per_atom": 7, "magnetic_order": "ferromagnetic"}, "notes_on_the_results": {"notes": ["BoltzTraP2 interpolated the bands from 3107 irreducible k-points. The sums over the Fermi surface are at 300 K, without spin–orbit coupling. The plasma frequency is Drude's, unscreened. All electrons are taken to have one mean free path λ, which isn't calculated. Correlations that make electrons heavier are left out. The figures below failed a check, so they are only a guide, and aren't given as values.", "The plasma frequency is 0.39 eV in all directions. The root-mean-square velocity is 2.69 × 10⁵ m/s.", "The resistivity times λ is 909 × 10⁻¹⁶ Ω m² in all directions.", "The mean plasma frequency is 0.39 eV for the majority spin and 0.00 eV for the minority spin, which add in squares. In these sums the two spins have 0.01 and 0.00 states per eV and atom. With one relaxation time, the current's spin polarisation is 100%, in favour of the majority spin.", "With under 0.02 states per eV and atom at the Fermi level the sums are unsure, since the k-meshes may miss or misjudge such small pockets of carriers. The valence and conduction bands overlap by next to nothing, if at all, so the number of carriers depends strongly on the temperature.", "The remaining notes are on the crystal's structure and ground state.", "r²SCAN puts europium's filled 4f states too high, which often closes a gap, and then makes its magnetic order unreliable. In that functional the crystal's electrons nearly fill whole bands, so the real one may well be a semiconductor."]}, "run_times": {"this_property": ["r²SCAN single point with band energies, 2 runs (9 atoms, 8×8×8 k-mesh, spin-polarised): 13 s (bands at 35 k-points) and 18 s (bands at 84 k-points) on 4 vCPUs (Intel Xeon).", "r²SCAN single point with band energies, 13 runs (9 atoms, 8×8×8 k-mesh, spin-polarised): from 9 s (bands at 195 k-points) to 49 s (bands at 777 k-points) on 16 vCPUs, summing to 5.5 min.", "BoltzTraP2, band interpolation and Boltzmann transport, 6 runs (9 atoms): from 7 s (6 bands, 195 irreducible k-points) to 3.6 min (7 bands, 3,107 irreducible k-points) on 4 vCPUs (Intel Xeon), summing to 4.7 min.", "Together these used 1.8 vCPU-hours."]}}